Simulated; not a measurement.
{"formula": "Li2TlPuO6", "space_group": "R3", "property": "electric field gradients and quadrupole couplings", "method": {"name": "r²SCAN", "program": "dft", "known_error": "In our tests on 74 crystals, none a known magnet or with a U, 83 quadrupole couplings lay typically 10% from the measured ones, but small ones can be far off, and in four salts with nearly degenerate d orbitals Fe's Mössbauer splittings were mostly 1.6 to 3 times too large."}, "notes": ["The gradients are for atoms at rest. Vzz is the tensor's principal value of largest size. A coupling is the size of eQVzz/h, for the isotope's tabulated quadrupole moment Q (Stone, IAEA, INDC(NDS)-0833, 2021). A site's number counts its element's sites in the structure's order.", "Spin–orbit coupling is left out, which can move the gradients at and beside Tl and Pu. In our tests it moved some heavy elements' by next to nothing, and Bi's in Bi₂Se₃ by over half.", "We haven't compared a gradient at Tl with measurement, so the known error doesn't cover it.", "The gradients are those of the magnetic state, whose order, uneven filling of the orbitals or slight distortion can give a site a gradient or an asymmetry that the structure's symmetry forbids. Where it makes a site's atoms differ, the largest is given. An NQR line leaves out the hyperfine field of that order, which would split it.", "The remaining notes are on the crystal's structure and ground state.", "A partly filled 5f shell has several states in r²SCAN, and a calculation can end in one that is up to 0.1 eV per atom above the lowest, with another gap and another ranking of the magnetic orders.", "r²SCAN puts the filled 5f levels of plutonium too high and the empty ones too low, so the real gap may be much wider than r²SCAN's, as it was by 1.5 to 2 eV in our tests of three dioxides.", "r²SCAN can choose the wrong magnetic order, or give one to a crystal that really has none."], "caution": "The crystal's structure or ground state is in some doubt; see the notes after the results.", "values": {"sites": {"Li1": {"Vzz_1e21_V_per_m2": 0.108, "asymmetry": 0.0, "Vzz_axis": "along c", "isotope": "7Li", "quadrupole_coupling_size_MHz": 0.104, "highest_NQR_line_MHz": 0.052}, "Li2": {"Vzz_1e21_V_per_m2": 0.155, "asymmetry": 0.0, "Vzz_axis": "along c", "isotope": "7Li", "quadrupole_coupling_size_MHz": 0.15, "highest_NQR_line_MHz": 0.075}, "Tl": {"Vzz_1e21_V_per_m2": 0.42, "asymmetry": 0.0}, "Pu": {"Vzz_1e21_V_per_m2": null}, "O1": {"Vzz_1e21_V_per_m2": 7.35, "asymmetry": 0.39, "isotope": "17O", "quadrupole_coupling_size_MHz": 4.55, "highest_NQR_line_MHz": 1.33}, "O2": {"Vzz_1e21_V_per_m2": 7.12, "asymmetry": 0.3, "isotope": "17O", "quadrupole_coupling_size_MHz": 4.41, "highest_NQR_line_MHz": 1.3}}}, "structure": {"cell": {"a": 5.333, "c": 14.588}, "sites": [["Li", "3a", 0, 0, 0], ["Li", "3a", 0, 0, 0.4811], ["Tl", "3a", 0, 0, 0.2088], ["Pu", "3a", 0, 0, 0.702], ["O", "9b", 0.0072, 0.7052, 0.6191], ["O", "9b", 0.0073, 0.3577, 0.4418]], "relaxed_in": "r²SCAN", "starting_structure": "a calculated one from the Alexandria database"}, "ground_state": {"method": "r²SCAN", "program": "dft", "energy_above_hull_meV_per_atom": 65, "magnetic_order": "antiferromagnetic"}, "notes_on_the_results": {"notes": ["In 10²¹ V/m², Vzz comes out as −9.8 (asymmetry 0.00) at Pu. That isn't given as a value, since the f shell may be partly filled, and this calculation can't be relied on for which of its orbitals are filled.", "The remaining notes are on the crystal's structure and ground state.", "The ground state's moments on plutonium are the spins alone, without the orbital moments that spin–orbit coupling brings. The real moments on plutonium, and their order, may be quite different, or they may vanish."]}, "run_times": {"this_property": ["r²SCAN single point with electric field gradients (20 atoms, 196 k-points, spin-polarised): 44 s on 16 vCPUs (Intel Xeon)."]}}